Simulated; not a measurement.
{"formula": "SrCaO2", "space_group": "R-3m", "property": "vacancy", "of": {"defect": "Sr vacancy", "charge": 0}, "method": {"name": "r²SCAN supercell, relaxed in a fixed cell", "program": "dft", "known_error": "In 25 pure metals the vacancy's energy was 0.3 eV from the measured one on average and up to 1.1 eV off, and five vacancies other than O's in compounds with a gap were 0.2 to 1.1 eV too low; no alloy or metallic compound was checked, and of magnetic compounds only two oxides, whose O vacancies were 0.3 and 0.9 eV too high."}, "notes": ["It is in a supercell of 64 atoms that repeats every 10.0 Å.", "In the compound the chemical potential of Sr is at most its element's, and wherever it is lower, the vacancy costs less by as much.", "Only the neutral defect was calculated, though in a crystal with a gap a charged one may cost less.", "The remaining notes are on the crystal's structure and ground state.", "The gap in r²SCAN is typically 20 to 30% too narrow, by our tests."], "caution": "Some of these results are doubtful; see the notes after them.", "values": {"formation_energy_with_its_atom_put_in_its_element_eV": 8.05, "the_same_with_no_atom_moved_eV": 8.98, "element_as": "fcc Sr (space group Fm-3m, ferromagnetic in r²SCAN, unlike the real metal; the moments lower that metal by about 8 meV per Sr atom)", "change_of_net_moment_muB": 1.8}, "structure": {"cell": {"a": 3.517, "c": 17.289}, "sites": [["Sr", "3a", 0, 0, 0], ["Ca", "3b", 0, 0, 0.5], ["O", "6c", 0, 0, 0.2452]], "relaxed_in": "r²SCAN", "starting_structure": "a calculated one from the Alexandria database"}, "ground_state": {"method": "r²SCAN", "program": "dft", "energy_above_hull_meV_per_atom": 28, "magnetic_order": "none"}, "notes_on_the_results": {"notes": ["Relaxing moves the nearest atoms: 6 O by 0.16 Å outwards.", "The crystal's gap in r²SCAN is 3.90 eV, and the vacancy leaves 2.0 holes in the valence band or near it. Electrons or holes crowd the band of so small a cell, and an estimate of that, 0.03 eV, has been taken off the energy.", "Many real oxides, nitrides and halides trap a hole on one or two anions beside a cation's vacancy, and a functional without exact exchange tends to spread it. So such a vacancy's empty levels may lie much deeper in the gap, and nothing here shows that it is a shallow acceptor.", "A learned potential (PET-OMat) gave DFT its first guess, and found no other low minimum by pushing the atoms around this vacancy. Two further starting structures for DFT had a new bond between two of the vacancy's anions. Those gave no clearly lower form. Also relaxed: the same site from a starting structure with bonded anions, 1.24 eV higher (its largest move is O's 1.01 Å and its shortest new contact is O–O at 1.54 Å); the same site from a starting structure with bonded anions, 1.62 eV higher (its largest move is O's 1.09 Å and its shortest new contact is O–O at 1.54 Å).", "The remaining notes are on the crystal's structure and ground state.", "Learned potentials relaxed some other structures of this formula and put them higher, and DFT didn't calculate them, so one may still be lower."]}, "run_times": {"this_property": ["The learned potential PET-OMat, relaxations of a supercell with a vacancy (63 atoms, 1 defect position): 41 s on 16 vCPUs (AMD EPYC).", "r²SCAN relaxation in a fixed cell, 5 runs (2×2×2 k-mesh): from 13 s (63 atoms, 4 steps) to 70 s (63 atoms, 10 steps) on 16 vCPUs (Intel Xeon), summing to 2.8 min.", "r²SCAN single point, 10 runs (63 atoms, spin-polarised): from 15 s to 88 s (both of those: 2×2×2 k-mesh) on 16 vCPUs, summing to 6.8 min.", "r²SCAN single point, 2 runs (4 atoms): 3 s (128 k-points) and 3 s (432 k-points) on 4 vCPUs (AMD EPYC).", "Together these used 2.7 vCPU-hours.", "Its runs, timed or not, include those on the perfect crystal, but not any shared ones behind its element's energy."]}}